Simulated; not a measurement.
{"formula": "Cs2SrCaF6", "space_group": "P4/mmm", "property": "electric field gradients and quadrupole couplings", "method": {"name": "r²SCAN", "program": "dft", "known_error": "In our tests on 74 crystals, 83 quadrupole couplings of various elements lay typically 10% from the measured ones, and within 25% four times in five, though small ones can be far off."}, "notes": ["The gradients are for atoms at rest. Vzz is the tensor's principal value of largest size. A coupling is the size of eQVzz/h, for the isotope's tabulated quadrupole moment Q (Stone, IAEA, INDC(NDS)-0833, 2021). A site's number counts its element's sites in the structure's order.", "The remaining notes are on the crystal's structure and ground state.", "The gap of a halide in r²SCAN is typically 25 to 35% too narrow, by our tests."], "values": {"sites": {"Cs": {"Vzz_1e21_V_per_m2": 0.039, "asymmetry": 0.0, "isotope": "133Cs", "quadrupole_coupling_size_MHz": 0.0032, "highest_NQR_line_MHz": 0.0007}, "Sr": {"Vzz_1e21_V_per_m2": 4.52, "asymmetry": 0.0, "isotope": "87Sr", "quadrupole_coupling_size_MHz": 33.3, "highest_NQR_line_MHz": 5.55}, "Ca": {"Vzz_1e21_V_per_m2": -2.51, "asymmetry": 0.0, "Vzz_axis": "along c (towards a neighbouring F)", "isotope": "43Ca", "quadrupole_coupling_size_MHz": 2.48, "highest_NQR_line_MHz": 0.531}, "F1": {"Vzz_1e21_V_per_m2": 1.74, "asymmetry": 0.24}, "F2": {"Vzz_1e21_V_per_m2": -1.31, "asymmetry": 0.23}, "F3": {"Vzz_1e21_V_per_m2": 0.22, "asymmetry": 0.0}}}, "structure": {"cell": {"a": 4.653, "c": 9.263}, "sites": [["Cs", "2g", 0, 0, 0.2575], ["Sr", "1c", 0.5, 0.5, 0], ["Ca", "1d", 0.5, 0.5, 0.5], ["F", "2e", 0, 0.5, 0.5], ["F", "2f", 0, 0.5, 0], ["F", "2h", 0.5, 0.5, 0.2608]], "relaxed_in": "r²SCAN", "starting_structure": "a calculated one from the Alexandria database"}, "ground_state": {"method": "r²SCAN", "program": "dft", "energy_above_hull_meV_per_atom": 21, "magnetic_order": "none"}, "run_times": {"this_property": ["r²SCAN single point with electric field gradients (10 atoms, 192 k-points): 9 s on 4 vCPUs (Intel Xeon)."]}}